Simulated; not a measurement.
{"material": "amorphous W₆₀Zr₄₀", "nominal_atomic_percent": {"W": 60.0, "Zr": 40.0}, "how_its_cells_were_made": "The learned potential PET-MAD-S 1.6 cooled 6 melts of about 100 atoms (starting temperature 2700 to 2900 K) at 22 to 23 K/ps, with its pressure corrected to DFT's, to 45% of their starting temperature, and then to 300 K in a few ps. VASP, in r²SCAN at one k-point, without spin, then relaxed each glass's atoms and volume at 0 K. So fast a quench leaves more disorder than a real glass has, and the composition may really crystallise or unmix.", "cell": "Number 4 of 6. One cell's values scatter about the glass's.", "atoms_in_the_cell": {"W": 60, "Zr": 40}, "structure": {"method": "A learned potential's quench, relaxed in r²SCAN by VASP.", "cubic_cell_side_angstrom": 12.391, "positions_angstrom": {"W": [[11.17, 9.33, 1.52], [9.53, 11.4, 10.27], [10.33, 4.61, 7.66], [3.78, 8.25, 8.37], [1.39, 1.14, 4.99], [2.35, 9.4, 6.36], [9.8, 9.1, 11.84], [7.98, 5.9, 11.15], [7.42, 10.68, 11.86], [8.99, 5.63, 5.44], [12.23, 9.95, 7.08], [10.92, 1.95, 1.1], [12.07, 4.18, 0.57], [3.24, 7.66, 1.21], [5.6, 5.98, 4.88], [3.82, 0.07, 9.54], [4.27, 10.79, 7.64], [11.32, 0.06, 5.99], [1.25, 0.7, 10.09], [2.76, 5.0, 3.78], [8.7, 3.8, 9.66], [5.94, 10.73, 3.61], [2.57, 4.29, 1.28], [4.9, 3.97, 6.78], [5.67, 6.63, 7.32], [6.48, 9.14, 7.89], [5.23, 10.1, 1.03], [5.88, 7.27, 9.91], [6.45, 11.24, 6.1], [6.2, 1.03, 3.88], [12.09, 11.29, 11.53], [8.02, 9.01, 9.99], [7.44, 4.79, 1.27], [5.04, 9.94, 10.39], [7.55, 4.2, 7.07], [3.79, 11.74, 5.06], [8.24, 1.07, 11.21], [1.12, 10.97, 4.68], [5.63, 8.16, 3.06], [3.43, 8.06, 11.04], [7.12, 3.9, 3.94], [4.35, 1.09, 6.93], [11.61, 11.91, 8.72], [11.12, 9.24, 9.46], [2.21, 3.4, 6.31], [3.05, 7.48, 3.83], [6.15, 4.76, 9.41], [6.83, 3.15, 11.7], [8.45, 2.3, 2.31], [7.84, 6.55, 3.13], [3.33, 9.97, 3.1], [11.01, 1.04, 3.55], [10.43, 7.28, 3.8], [9.49, 3.85, 12.23], [0.42, 8.04, 4.99], [1.02, 8.99, 2.58], [4.82, 8.8, 5.64], [0.67, 4.82, 7.88], [5.08, 5.65, 2.42], [2.8, 2.48, 8.62]], "Zr": [[4.17, 2.71, 4.36], [8.38, 6.78, 8.3], [10.95, 1.66, 10.69], [1.36, 1.48, 0.29], [2.81, 6.35, 6.33], [1.73, 12.35, 7.32], [1.79, 10.22, 9.51], [9.25, 10.48, 7.35], [0.81, 2.89, 3.02], [6.81, 11.76, 9.03], [8.6, 12.08, 4.32], [2.53, 10.74, 0.09], [5.22, 0.27, 11.78], [6.96, 0.13, 1.5], [9.83, 11.83, 0.97], [10.84, 6.14, 10.2], [10.77, 10.06, 4.34], [12.14, 5.09, 5.28], [0.43, 8.47, 11.87], [0.43, 11.85, 2.14], [7.8, 8.46, 5.28], [5.15, 2.87, 1.58], [6.01, 2.17, 9.14], [10.78, 7.53, 6.81], [9.74, 2.73, 5.32], [12.14, 2.26, 7.63], [1.71, 5.93, 11.63], [9.96, 6.67, 0.88], [3.71, 2.8, 11.21], [6.6, 7.77, 0.32], [10.16, 4.44, 2.86], [6.98, 1.64, 6.3], [3.66, 0.28, 2.32], [8.29, 9.39, 2.22], [0.73, 3.61, 10.35], [3.41, 5.34, 9.06], [0.53, 6.26, 2.27], [0.96, 7.46, 8.7], [4.87, 5.43, 12.02], [9.2, 1.3, 8.18]]}}, "density": {"method": "The volume that VASP's r²SCAN gave after the learned potential's quench.", "known_error": "Against 31 measured amorphous metals it was 3% high on average, and its root-mean-square error in a change was 9%.", "g_per_cm3": 12.8}, "resistivity": {"method": "Calculated by the Kubo–Greenwood formula, in r²SCAN without spin, by our plane-wave PAW DFT code, at 500 eV on a shifted 3×3×3 mesh. The formula's delta function is broadened to a half-width of 0.1 eV at 1/e of its height. The conductivity is averaged over the axes. The structure is VASP's relaxed one, with no thermal motion, so the temperature enters only by the Fermi function. Spin–orbit coupling, localisation beyond the cell, and a real sample's impurities, voids and surfaces are left out.", "known_error": "It narrowly missed our bar on 93 measured amorphous metals with under 40% of Mn, Fe and Co. It was about 10% low on average, and the root-mean-square error of the logarithm was 26% (32% among films), against 53% for one constant. By a split made afterwards, the 71 that are based on transition metals give 21% against 28%, with 83% of clearly different pairs in the right order, where our bar is 85%. All ten that measure over 300 µΩ cm came out at 0.4 to 0.7 of that. Only one of the 93 held nitrogen, and none was a boride or phosphide of an early transition metal.", "at_300_k_microohm_cm": 150.0, "at_other_broadenings_microohm_cm": {"0.05 eV": 152.0, "0.2 eV": 148.0, "0.4 eV": 141.0}, "notes_on_the_results": {"cautions": ["Among the checked alloys that were calculated at 100 to 200 µΩ cm, one constant did as well as this method (22%), so a small difference from another such alloy may not be real."]}}, "density_of_states": {"method": "Our sums over the same levels, in r²SCAN without spin, by our plane-wave PAW DFT code, each broadened by exp(−x²/s²) with s = 0.15 eV, and counting both spins.", "known_error": "It wasn't checked against measurements. A measured Sommerfeld coefficient is larger than the bare one, by the electrons' coupling to vibrations and spins.", "at_the_fermi_level_per_ev_and_atom": 0.8}, "run_times": ["r²SCAN ground state and Kubo–Greenwood sums in our DFT code (100 atoms): 360 s on 16 vCPUs (AMD EPYC)."]}